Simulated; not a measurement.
{"series": "elimination from an adsorbed fragment, as the top layers change (reaction: GeH₂* → Ge* + H₂(g); crystal: Si; face: (001)-2×1; cover of the other sites: none; site: the two atoms of one dimer, bridged)", "what_changes": "the top layers", "about": "These values are gathered from the members' own records, and the series may have further members that aren't given here. A pair of members is compared in the methods that have both. The methods disagree on it if two put it in opposite orders, each by more than any stated margin, and it's otherwise too close to tell if one is within that margin. Signs are counted likewise. A percentage is null where the mean size is within the margin. Agreement between methods doesn't show that they're right.", "quantities": [{"quantity": "the reaction energy, in eV", "methods_and_checks": ["Plane-wave PAW DFT on slabs in the DFT code, with no zero-point terms. A learned potential proposed the structures, r²SCAN+rVV10 converged them, and any other method is a single point on those. This sort of step hasn't been checked against measurements. Where 17 of our saddles' energies from the gas were set against experiments, mostly for small molecules on silicon and metals, r²SCAN+rVV10 was off by 0.38 eV on average (70% of their mean size), and too low in 16. On the same structures the error was 0.30 eV (55%) in rev-vdW-DF2, 0.28 eV (51%) in RPBE. RPBE has no dispersion term, so can put a state that dispersion binds, as it does a large adsorbed molecule, far too high. The methods' agreement is therefore also counted without it."], "members": [{"member": "the crystal's own, bridging the two atoms of one dimer (Si and Si)", "r²SCAN+rVV10": 1.0, "HSE06-D3(BJ)": 0.98, "rev-vdW-DF2": 0.62, "RPBE": 0.56}, {"member": "with its top layer of Ge, bridging the two atoms of one dimer (Ge and Ge)", "note": "Its own record lists a doubt.", "r²SCAN+rVV10": 0.71, "HSE06-D3(BJ)": 0.68, "rev-vdW-DF2": 0.31, "RPBE": 0.24}], "agreement": {"margin": 0.03, "all methods but RPBE": {"on_each_member's_sign": {"agree": 2, "disagree": 0}, "on_each_pair's_order": {"agree": 1, "disagree": 0}}, "all methods": {"on_each_member's_sign": {"agree": 2, "disagree": 0}, "on_each_pair's_order": {"agree": 1, "disagree": 0}}, "HSE06-D3(BJ) against r²SCAN+rVV10": {"on_each_member's_sign": {"agree": 2, "disagree": 0}, "on_each_pair's_order": {"agree": 1, "disagree": 0}, "mean_difference": -0.025, "mean_absolute_difference_as_percent_of_the_mean_size": 2.9, "mean_absolute_difference_in_changes_between_members_as_percent_of_their_mean_size": 3.4}, "rev-vdW-DF2 against r²SCAN+rVV10": {"on_each_member's_sign": {"agree": 2, "disagree": 0}, "on_each_pair's_order": {"agree": 1, "disagree": 0}, "mean_difference": -0.39, "mean_absolute_difference_as_percent_of_the_mean_size": 45.6, "mean_absolute_difference_in_changes_between_members_as_percent_of_their_mean_size": 6.9}, "RPBE against r²SCAN+rVV10": {"on_each_member's_sign": {"agree": 2, "disagree": 0}, "on_each_pair's_order": {"agree": 1, "disagree": 0}, "mean_difference": -0.455, "mean_absolute_difference_as_percent_of_the_mean_size": 53.2, "mean_absolute_difference_in_changes_between_members_as_percent_of_their_mean_size": 10.3}}}]}